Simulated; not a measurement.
{"formula": "Ba4PdIn3", "space_group": "Pmm2", "property": "orbital make-up of the electronic states", "method": {"name": "r²SCAN, with Löwdin's projections of the states", "program": "our DFT code", "known_error": "In our tests on 61 crystals, our DFT code and VASP agreed within 0.05 eV on a centre and 1 point on a share nine times in ten, but another choice of orbitals often changes a share by 10 to 60% of itself, and typically moves a centre by 0.1 eV, or by 0.3 for an early metal's d and 0.7 for a metal's p."}, "notes": ["Our DFT code projects the states on free atoms' orbitals, made orthogonal by Löwdin's method, and our own script averages over energy, so counts and shares are approximate."], "caution": "Some of these results are doubtful; see the notes after them.", "values": {"filled_shells": null, "shares_at_the_fermi_level_percent": null}, "structure": {"cell": {"a": 5.182, "b": 4.874, "c": 12.389}, "sites": [["Ba", "1a", 0, 0, 0], ["Ba", "1b", 0, 0.5, 0.3007], ["Ba", "1c", 0.5, 0, 0.5283], ["Ba", "1d", 0.5, 0.5, 0.7991], ["Pd", "1a", 0, 0, 0.7135], ["In", "1b", 0, 0.5, 0.6098], ["In", "1c", 0.5, 0, 0.2209], ["In", "1d", 0.5, 0.5, 0.0884]], "relaxed_in": "r²SCAN", "starting_structure": "a calculated one from the Alexandria database"}, "ground_state": {"method": "r²SCAN", "program": "our DFT code", "energy_above_hull_meV_per_atom": 50, "magnetic_order": "ferromagnetic", "kind_of_order_is_decided_in_this_method": false}, "notes_on_the_results": {"notes": ["A run for this analysis departs from the ground state's: a moment differs by 0.18 μB. So one of the two isn't converged, or they are in different states. For that reason its figures, which follow, don't count as the crystal's values. Filled states per atom, of the shells that this analysis covers, with their centre, and in brackets their mean energies around the 10% and the 90% mark: Ba 5p, 6.0 electrons at −14.25 eV (−14.61 to −14.04); Pd 4d, 9.6 electrons at −2.62 eV (−2.92 to −2.15); In 5s, 1.5 electrons at −5.19 eV (−6.53 to −2.43); In 5p, 2.8 electrons at −1.27 eV (−5.37 to −0.17). Energies are from the Fermi level, and states are counted down to −12 eV, or −17 for Ba 5p, In 5s and In 5p. A shell may have gaps between its marks, and a little weight in a distant band can pull either one far out.", "A run for this analysis departs from the ground state's: a moment differs by 0.18 μB. So one of the two isn't converged, or they are in different states. For that reason its figures, which follow, don't count as the crystal's values. States at the Fermi level, per eV and per atom of each element: Ba 5d 0.677, Pd 4d 0.179, In 5s 0.023 and In 5p 1.146. So the states there are 39% Ba 5d, 3% Pd 4d, 1% In 5s, 49% In 5p and 9% in other orbitals. The d shell of Ba is wide enough to take in part of its neighbours' states, so its share can be too high. All the states, of both spins, per eV and atom: 0.875 at the Fermi level. Below it they average 0.958 over 0.3 eV and 0.707 over 1.5 eV, and above it 0.901 and 0.937. Within 1.5 eV of the Fermi level, and averaged over about 0.1 eV, that density is highest (1.24) at +1.10 eV. It is lowest (0.37) at the lower end of that range.", "The remaining notes are on the crystal's structure and ground state.", "The magnetic order is undecided, since no order with opposed spins was tried. DFT often gives a metal weak moments that the real one lacks, so this one's may not be real."]}, "run_times": {"this_property": ["Our DFT code, r²SCAN single point with density of states, 4 runs (8 atoms, 1,092-point k-mesh for the density of states, spin-polarised): from 2.4 min (147 k-points) to 5.5 min (605 k-points) on 16 vCPUs (AMD EPYC), summing to 16 min.", "Of these, the runs added for the analysis of the shells (methods run: r²SCAN) used 2.1 vCPU-hours.", "Of these, the runs added for the analysis of the Fermi level (methods run: r²SCAN) used 2.1 vCPU-hours.", "A calculation may also rest on runs that weren't added for it."]}}